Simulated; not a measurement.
{"formula": "SrGeSe2", "space_group": "Pmc2_1", "property": "band gap under pressure", "method": {"name": "r²SCAN+rVV10, from cells of slightly less and more volume with the shape and atoms relaxed, at 0 K", "program": "dft", "known_error": "In our tests of r²SCAN on nine mostly stiff crystals without moments, the gap's dE/d ln V was on average 1.0 eV from the measured one and its dE/dP 7 meV per GPa, though a soft crystal's error per GPa can be many times that."}, "caution": "Some of these results are doubtful; see the notes after them.", "structure": {"cell": {"a": 4.204, "b": 4.282, "c": 11.469}, "sites": [["Sr", "2a", 0, 0.2165, 0], ["Ge", "2b", 0.5, 0.3665, 0.2294], ["Se", "2a", 0, 0.2639, 0.718], ["Se", "2b", 0.5, 0.2851, 0.4377]], "relaxed_in": "r²SCAN+rVV10", "starting_structure": "a calculated one from the Open Quantum Materials Database"}, "values": {"gap_slope_with_pressure_meV_per_GPa": -20.0, "gap_slope_with_log_volume_eV": 0.87, "least_direct_gap_slope_with_log_volume_eV": 1.47, "hydrostatic_bulk_modulus_GPa": 43.3}, "ground_state": {"method": "r²SCAN+rVV10", "program": "dft", "energy_above_hull_meV_per_atom": 42, "band_gap_eV": 0.95, "magnetic_order": "none"}, "notes_on_the_results": {"notes": ["With 2% less and more volume (steps of 0.02 in ln V), and the shape and atoms relaxed, the pressure changes by +0.91 and −0.82 GPa, which is a bulk modulus of 43.3 GPa. Each 1% of volume changes a by 0.30%, b by 0.35% and c by 0.35%.", "The r²SCAN+rVV10 gap changes by −17 meV when squeezed and by +18 meV when stretched, so dE/d ln V is 0.87 eV and dE/dP is −20.0 meV per GPa.", "The least direct gap changes by −28 meV when squeezed and by +31 meV when stretched, so its dE/d ln V is 1.47 eV and its dE/dP is −33.9 meV per GPa.", "A slope of under 1 eV in the volume is within the method's error, so even its sign is unsure.", "The remaining notes are on the crystal's structure and ground state.", "At its size, the gap in r²SCAN+rVV10 is typically 20 to 40% too narrow, by our tests, and can be under half the real one."]}, "run_times": {"this_property": ["r²SCAN+rVV10 relaxation in a fixed cell, 4 runs (8 atoms, 196 k-points): from 39 s (4 steps) to 65 s (3 steps) on 4 vCPUs, summing to 3.5 min.", "r²SCAN+rVV10 relaxation in a fixed cell, 2 runs (8 atoms, 196 k-points, 3 steps): 19 to 20 s each on 16 vCPUs (Intel Xeon).", "r²SCAN+rVV10 single point with band energies, 3 runs (8 atoms, 50 k-points, bands at 52 k-points): 18 to 19 s each on 4 vCPUs (Intel Xeon), summing to 55 s.", "Together these used 28 vCPU-minutes."]}}